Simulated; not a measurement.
{"formula": "NbCoIr2", "space_group": "Amm2", "property": "electric field gradients and quadrupole couplings", "method": {"name": "r²SCAN", "program": "dft", "known_error": "These runs use the DFT code's usual PAW data, as the ground state did."}, "notes": ["The gradients are for atoms at rest. Vzz is the tensor's principal value of largest size. A coupling is the size of eQVzz/h, for the isotope's tabulated quadrupole moment Q (Stone, IAEA, INDC(NDS)-0833, 2021). A site's number counts its element's sites in the structure's order.", "Spin–orbit coupling is left out, which can move the gradients at and beside Ir. In our tests it moved some heavy elements' by next to nothing, and Bi's in Bi₂Se₃ by over half.", "The remaining notes are on the crystal's structure and ground state.", "r²SCAN puts the magnetic metals Cr, Fe and Co too low in energy beside many of their compounds, so one that has been made can seem unstable, most of all where that element is among its competing phases.", "r²SCAN can give a metal moments that are too large, or that the real one lacks, and can choose the wrong order."], "caution": "Some of these results are doubtful; see the notes after them.", "values": {"sites": {"Nb1": {"Vzz_1e21_V_per_m2": -7.01, "asymmetry": 0.69, "isotope": "93Nb", "quadrupole_coupling_size_MHz": 54.2, "highest_NQR_line_MHz": 8.68}, "Nb2": {"Vzz_1e21_V_per_m2": -2.2, "asymmetry": 0.54, "isotope": "93Nb", "quadrupole_coupling_size_MHz": 17.0, "highest_NQR_line_MHz": 2.77}, "Co": {"Vzz_1e21_V_per_m2": 2.21, "asymmetry": 0.69, "isotope": "59Co", "quadrupole_coupling_size_MHz": 22.4, "highest_NQR_line_MHz": 4.56}, "Ir1": {"Vzz_1e21_V_per_m2": -15.2, "asymmetry": 0.16, "Vzz_axis": "along a", "isotope": "191Ir", "quadrupole_coupling_size_MHz": 300, "highest_NQR_line_MHz": 151}, "Ir2": {"Vzz_1e21_V_per_m2": 7.71, "asymmetry": 0.54, "Vzz_axis": "along b (towards a neighbouring Nb)", "isotope": "191Ir", "quadrupole_coupling_size_MHz": 152, "highest_NQR_line_MHz": 79.7}, "Ir3": {"Vzz_1e21_V_per_m2": 10.1, "asymmetry": 0.93, "Vzz_axis": "towards a neighbouring Nb", "isotope": "191Ir", "quadrupole_coupling_size_MHz": 200, "highest_NQR_line_MHz": 114}}}, "structure": {"cell": {"a": 4.37, "b": 5.495, "c": 9.427}, "sites": [["Nb", "2a", 0, 0, 0], ["Nb", "2b", 0.5, 0, 0.3296], ["Co", "4d", 0, 0.2449, 0.7488], ["Ir", "2a", 0, 0, 0.5014], ["Ir", "2b", 0.5, 0, 0.8283], ["Ir", "4e", 0.5, 0.2461, 0.5875]], "relaxed_in": "r²SCAN", "starting_structure": "a calculated one from the Open Quantum Materials Database"}, "ground_state": {"method": "r²SCAN", "program": "dft", "energy_above_hull_meV_per_atom": 10, "magnetic_order": "antiferromagnetic"}, "notes_on_the_results": {"notes": ["At Ir2, a coarser mesh of k-points changes the gradient by 5%.", "By Löwdin's projections in the DFT code, Ir1's d orbitals hold 7.94 electrons, and dxy + dx²−y² − (dxz + dyz)/2 − dz² is +0.07, with z along the axis of Vzz; Ir2's d orbitals hold 7.95 electrons, and dxy + dx²−y² − (dxz + dyz)/2 − dz² is +0.03, with z along the axis of Vzz; Ir3's d orbitals hold 7.90 electrons, and dxy + dx²−y² − (dxz + dyz)/2 − dz² is +0.02, with z along the axis of Vzz. These counts move charge from anions to cations, so they compare only between sites with like neighbours, and to about 0.03 electron. A positive imbalance makes Vzz more positive, but uneven p orbitals, which aren't counted, often outweigh it.", "The gradient at Ir1, Ir2 and Ir3 is less sure than the known error says.", "At Nb1, Nb2 and Co, a coarser mesh of k-points may change the gradient by up to a quarter, or by 0.04 × 10²¹ V/m² where it is small.", "The gradients are those of the magnetic state, whose order, uneven filling of the orbitals or slight distortion can give a site a gradient or an asymmetry that the structure's symmetry forbids. Where it makes a site's atoms differ, the largest is given. Vzz runs from +9.1 to +10.1 at Ir3 and from −1.44 to +2.21 at Co. An NQR line leaves out the hyperfine field of that order, which would split it.", "Where the asymmetry is near 1, Vzz's sign and axis say little."]}, "run_times": {"this_property": ["r²SCAN single point with electric field gradients (16 atoms, 880 k-points, spin-polarised): 4.1 min on 16 vCPUs (Intel Xeon).", "r²SCAN single point with electric field gradients on a coarser k-mesh as a check (16 atoms, 392 k-points, spin-polarised): 1.9 min on 16 vCPUs (Intel Xeon).", "r²SCAN single point (16 atoms, 392 k-points, spin-polarised): 2.6 min on 16 vCPUs (Intel Xeon).", "Together these used 2.3 vCPU-hours."]}}